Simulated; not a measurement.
{"molecule": "NbOF", "what": "The cross section and rate for the ionisation of fluorooxoniobium by electrons, with its polarisability, in the gas", "formula": "FNbO", "about": "Each species is calculated as one molecule in vacuum, in its lowest form found. Molecules are chosen to fill series, and some have never been made.", "series": ["The ions of MOF, in the gas", "The ions of Nb(O)X, in the gas", "The ions of NbOₙF, in the gas", "The ions of NbOFₙ, in the gas"], "method": {"structure": "The lowest form found of the neutral, a triplet, from starts that the learned potential OrbMol-v2 proposed. It was relaxed in ωB97X-D3(BJ), in PySCF.", "cross_section": "The binary-encounter-Bethe (BEB) model of Kim and Rudd (Phys. Rev. A 50, 3954), a formula with no fitted constant, on the binding and kinetic energies of Hartree–Fock orbitals from PySCF 2.15.1. Those are in def2-TZVP. The level with the largest share (98%) of the orbital that ωB97X-D3(BJ)'s ion lacks is moved to ωB97M-V's vertical ionisation energy, as is any that lies above that, and the others keep Hartree–Fock's energies, which are often too deep. The rates depend strongly on those levels, so they're rougher than the peak. It's the total over all the ions that a collision gives, but leaves out excitation followed by autoionisation. Orbitals of like energies are listed together. Atoms beyond Ne have that basis uncontracted, and SBKJC core potentials, after Huo and Kim (Chem. Phys. Lett. 319, 576). Ionisation from those cores is left out.", "on_G₀W₀'s_levels": "The same sum, on ωB97X-D3(BJ)'s orbitals in that basis, with their binding energies from PySCF's G₀W₀ (density-fitted, by analytic continuation), and with no level moved. Each estimates a band of the photoelectron spectrum, without spin–orbit coupling, though beyond about 20 eV a real band often breaks up into satellites. Levels that DFT puts deeper than 40 eV only keep DFT's energies, and are marked so. A level's make-up is Löwdin's, in the free atoms' orbitals. Each spin has levels of its own, which only roughly stand for the ion's multiplets.", "dipole_and_polarisability": "ωB97M-V without its VV10 term, in PySCF, with all electrons in x2c-TZVPPall and diffuse functions. The polarisability is the electronic part alone, from the dipole in small static fields."}, "checks_against_measurements": ["On 1 measured peak cross section of a transition metal's compound, BEB on Hartree–Fock's levels is off by 0.30 Å² (2.0%), but that is too few to judge. BEB on G₀W₀'s levels is off by 9.7%.", "The rates, and the cross sections away from the peak, aren't checked.", "On 23 measured first photoelectron bands of transition metals' compounds (mostly closed shells), G₀W₀ is off by a mean of 0.25 eV (2.6%) and at most 0.7 eV, which passes the limit of 5% that was set beforehand. Their deeper levels aren't checked.", "On 16 measured polarisabilities (of hydrides, halides, three metallocenes and OsO4), ωB97M-V is off by a mean of 0.31 Å³ (3.6%), which passes the limit of 6% that was set beforehand, as do its trends. It had no case like this one, so this counts as unchecked."], "vertical_ionisation_energy_eV": {"ωB97M-V": 8.02, "PBE0-D3(BJ)": 8.14, "r²SCAN-D4": 8.14, "B2GP-PLYP-D3(BJ)": 7.94, "CCSD(T)": 8.01}, "Hartree–Fock_orbitals_[binding_eV,kinetic_eV,electrons]": [[8.6, 25.0, 1, "moved to the ionisation energy"], [10.6, 50.3, 1], [13.2, 52.1, 2], [13.9, 64.2, 2], [14.2, 57.1, 1], [14.3, 66.4, 1], [16.9, 78.0, 4], [17.6, 79.9, 2], [31.9, 81.4, 1], [32.8, 83.4, 1], [40.8, 103.5, 2], [45.3, 46.8, 1], [46.4, 49.5, 1], [48.8, 46.0, 3], [49.5, 45.9, 1], [75.8, 30.9, 1], [77.9, 30.7, 1], [559.3, 794.6, 2], [714.3, 1013.4, 2]], "BEB_cross_section_Å²": {"10 eV": 0.263, "12 eV": 0.57, "15 eV": 1.15, "20 eV": 2.45, "30 eV": 4.37, "50 eV": 6.02, "70 eV": 6.6, "100 eV": 6.7, "200 eV": 5.73, "500 eV": 3.6, "1000 eV": 2.24}, "its_peak": {"eV": 90, "Å²": 6.72}, "BEB_rate_coefficient_for_Maxwellian_electrons_m³_per_s": {"kT = 2 eV": {"value": 3.1e-16, "with_the_methods'_highest_and_lowest_ionisation_energies": [2.9e-16, 3.2e-16]}, "kT = 3 eV": {"value": 1.8e-15, "with_the_methods'_highest_and_lowest_ionisation_energies": [1.8e-15, 1.9e-15]}, "kT = 5 eV": {"value": 9.8e-15, "with_the_methods'_highest_and_lowest_ionisation_energies": [9.6e-15, 1e-14]}, "kT = 10 eV": {"value": 4.6e-14, "with_the_methods'_highest_and_lowest_ionisation_energies": [4.5e-14, 4.6e-14]}}, "on_G₀W₀'s_levels": {"G₀W₀_levels_[binding_eV,kinetic_eV,electrons,make-up]": [[8.0, 28.5, 1, "47% Nb 4d, 41% Nb 5s"], [8.3, 48.5, 1, "83% Nb 4d"], [12.2, 66.9, 2, "68% O 2p"], [12.5, 56.1, 2, "73% O 2p, 22% Nb 4d"], [12.5, 64.9, 2, "70% O 2p"], [14.5, 77.4, 3, "86% F 2p"], [14.7, 75.8, 1, "78% F 2p"], [15.2, 78.9, 2, "78% F 2p"], [27.1, 84.4, 2, "80% O 2s"], [34.9, 107.1, 2, "88% F 2s"], [41.3, 46.3, 2, "97% Nb 4p", "DFT's"], [42.9, 45.5, 3, "95% Nb 4p", "DFT's"], [43.5, 45.2, 1, "90% Nb 4p", "DFT's"], [67.4, 30.9, 2, "98% Nb 4s", "DFT's"], [522.9, 793.9, 2, "100% O 1s", "DFT's"], [672.8, 1012.9, 2, "100% F 1s", "DFT's"]], "BEB_cross_section_Å²": {"8 eV": 0.00359, "10 eV": 0.382, "12 eV": 0.767, "15 eV": 1.66, "20 eV": 3.36, "30 eV": 5.51, "50 eV": 7.37, "70 eV": 7.98, "100 eV": 8.01, "200 eV": 6.76, "500 eV": 4.19, "1000 eV": 2.6}, "its_peak": {"eV": 86, "Å²": 8.07}, "BEB_rate_coefficient_for_Maxwellian_electrons_m³_per_s": {"kT = 2 eV": 4.3e-16, "kT = 3 eV": 2.6e-15, "kT = 5 eV": 1.3e-14, "kT = 10 eV": 5.9e-14}, "agreement": "Its first level, at 7.97 eV, is 1% below ωB97M-V's vertical ionisation energy. Its peak is 20% above that on Hartree–Fock's levels, and its rate at kT = 3 eV is 40% above theirs."}, "in_ωB97M-V": {"dipole_moment_D": 4.11, "mean_polarisability_Å³": 8.95}, "atoms_in_ωB97X-D3(BJ)_Å": "Nb 0.000 0.000 0.000; O -0.263 -1.655 0.160; F 1.507 0.775 0.863", "run_times": ["ωB97X-D3(BJ) relaxations of a neutral species, with its vibrations, and its single points in four functionals and with spin–orbit coupling, and its ions at that structure, its Hartree–Fock orbitals and its dipole in small fields, in PySCF (3 atoms): 519 s on 4 vCPUs (AMD EPYC).", "ωB97X-D3(BJ) single points of a neutral and its cation, with the neutral's Hartree–Fock orbitals and G0W0 levels, in PySCF (3 atoms): 18 s on 4 vCPUs (AMD EPYC)."]}